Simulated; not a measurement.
{"formula": "ScVO3", "space_group": "Pnma", "property": "surface energy and band edges", "of": {"face": "(1 0 0)", "termination": "2 O, with ScO at 0.68 Å beneath it as cut"}, "method": {"name": "r²SCAN+U (U = 1 eV on V) on a slab", "program": "dft"}, "notes": ["Those differ slightly, which adds to the error of any difference between the runs, and can by itself fail a check.", "The cut breaks 15.5 Sc–O (2.11 to 2.37 Å) and 10.3 V–O (1.97 Å) bonds per nm², for the two new faces together.", "In the slab, the orbitals that have a U started from the crystal's own filling. The free atoms were slightly shaken. The outer ions' other fillings weren't searched, and one may lie lower.", "The slab is bare and stoichiometric. A learned potential (PET-OMat) chose its cut and starting positions, from which r²SCAN+U relaxed it.", "The remaining notes are on the crystal's structure and ground state.", "In our tests on oxides, the gap in r²SCAN with a U missed measured ones by 0.5 eV on average, and was about as often too wide as too narrow.", "r²SCAN+U can choose the wrong magnetic order, or give one to a crystal that really has none."], "caution": "Some of these results are doubtful; see the notes after them.", "structure": {"cell": {"a": 5.336, "b": 7.692, "c": 5.035}, "sites": [["Sc", "4c", 0.0662, 0.25, 0.4787], ["V", "4a", 0, 0, 0], ["O", "4c", 0.43, 0.25, 0.6444], ["O", "8d", 0.1946, 0.5746, 0.6868]], "relaxed_in": "r²SCAN+U (U = 1 eV on V)", "starting_structure": "a calculated one from the Materials Project", "slab": {"atoms": 40, "thickness_A": 10.7, "surface_cell": {"a": 5.04, "b": 7.69, "gamma": 90.0}}}, "values": {"surface_energy_J_per_m2": null, "ionisation_energy_eV": null, "electron_affinity_eV": null}, "ground_state": {"method": "r²SCAN+U", "program": "dft", "energy_above_hull_meV_per_atom": 35, "magnetic_order": "antiferromagnetic"}, "notes_on_the_results": {"notes": ["The slab, or the cell that it's set against, may not have kept the crystal's state of spins and orbitals. So its figures are unreliable, and none is given as a value."], "on_the_method": {"known_error": "None applies, since it gives no value."}}, "run_times": {"this_property": ["The learned potential PET-OMat, first guess at the structure, which DFT may not use (20 atoms): 9 s on 4 vCPUs (Intel Xeon).", "The learned potential PET-OMat, screening and relaxations of candidate slabs, 5 runs: from 96 s (at most 96 atoms, 1 face) to 6.2 min (at most 200 atoms, 3 faces) on 16 vCPUs (AMD EPYC), summing to 16 min.", "r²SCAN+U relaxation in a fixed cell, 4 runs (spin-polarised): from 33 s (20 atoms, 60 k-points, 5 steps) to 5.7 min (80 atoms, 6 k-points, cell with vacuum, 8 steps) on 16 vCPUs (AMD EPYC), summing to 9.4 min.", "r²SCAN+U single point, 3 runs (20 atoms, spin-polarised): from 30 s to 65 s (both of those: 60 k-points) on 4 vCPUs (AMD EPYC), summing to 2.2 min.", "r²SCAN+U single point, 3 runs (spin-polarised): from 37 s (40 atoms, 12 k-points, cell with vacuum) to 90 s (80 atoms, 6 k-points, cell with vacuum) on 16 vCPUs (AMD EPYC), summing to 3.2 min.", "r²SCAN+U single point (60 atoms, 16 k-points, spin-polarised, cell with vacuum): 8.2 min on 16 vCPUs (AMD EPYC).", "r²SCAN+U single point (60 atoms, 121 k-points, spin-polarised, cell with vacuum): 42 min on 32 vCPUs (AMD EPYC).", "r²SCAN+U relaxation in a fixed cell, 5 runs (spin-polarised): from 35 s (20 atoms, 60 k-points, 5 steps) to 4.2 min (80 atoms, 9 k-points, cell with vacuum, 7 steps) on 16 vCPUs (AMD EPYC), summing to 15 min.", "r²SCAN+U single point (20 atoms, 60 k-points, spin-polarised): 20 s on 4 vCPUs (AMD EPYC).", "r²SCAN+U single point, 6 runs (spin-polarised, cell with vacuum): from 42 s (60 atoms, 6 k-points) to 2.3 min (80 atoms, 12 k-points) on 16 vCPUs (AMD EPYC), summing to 8.7 min.", "r²SCAN+U single point with band energies, 2 runs (80 atoms, 12 k-points, bands at 29 k-points, spin-polarised, cell with vacuum): 4.7 to 5.0 min each on 16 vCPUs (AMD EPYC).", "HSE06 single point with band energies (20 atoms, 32 k-points, bands at 6 k-points, spin-polarised): 58 s on 16 vCPUs (AMD EPYC).", "r²SCAN+U single point with band energies (20 atoms, 32 k-points, bands at 1 k-point, spin-polarised): 33 s on 4 vCPUs (AMD EPYC).", "HSE06 single point, with its SCF unconverged, 2 runs (60 atoms, 6 k-points, spin-polarised, cell with vacuum): 8.7 to 9.1 min each on 16 vCPUs (AMD EPYC).", "HSE06 single point, 2 runs (60 atoms, 6 k-points, spin-polarised, cell with vacuum): 94 to 99 min each on 16 vCPUs (AMD EPYC).", "Together these used 98 vCPU-hours.", "These runs were for 5 cuts of its faces together."]}}